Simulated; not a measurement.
{"formula": "Sr2ZnP2", "space_group": "Cmc2_1", "property": "point defect", "of": {"defect": "Zn vacancy"}, "method": {"name": "HSE06 supercell at one k-point, with the atoms held where r²SCAN+rVV10 left them after a search in PBEsol, and corrected for its size", "program": "VASP 6.6.1, with our DFT code for the band gap and the permittivities, and pydefect 0.10.1 for the correction"}, "notes": ["Charges from +4 to −2 were calculated, in a supercell of 50 atoms whose images lie 11.1 Å apart. There, at one mean-value k-point, away from Γ, VASP relaxed 46 defect structures with PBEsol, and then, with r²SCAN+rVV10, the best at each charge that the defect held. A relaxation stops, often at its first step in the second functional, once it is predicted to gain under 4 meV more in the first or 8 meV in the second, and that gain is counted. One that runs out of steps may have up to 50 meV left. The size correction (after Kumagai and Oba) uses a static permittivity of 14.3 to 18.2 by axis.", "At a charge of 0 or above, the vacancy's holes can bond the anions around it in many ways. So further starting structures brought those anions together, or moved one towards the empty site. The most promising new structures, if any, were also relaxed in r²SCAN+rVV10, and count where it finds them clearly lower. A still lower one isn't ruled out.", "Only the nearest neighbours are listed, so longer bonds may be left out.", "The remaining notes are on the crystal's structure and ground state.", "The gap in r²SCAN+rVV10 is typically 20 to 30% too narrow, by our tests."], "caution": "Some of these results are doubtful; see the notes after them.", "structure": {"cell": {"a": 4.197, "b": 16.093, "c": 7.395}, "sites": [["Sr", "4a", 0, 0.0348, 0], ["Sr", "4a", 0, 0.2064, 0.3281], ["Zn", "4a", 0, 0.4054, 0.1412], ["P", "4a", 0, 0.165, 0.7215], ["P", "4a", 0, 0.4385, 0.7982]], "relaxed_in": "r²SCAN+rVV10", "starting_structure": "a calculated one from the Alexandria database"}, "values": {"host_band_gap_eV": 1.54, "stable_charges": null, "transition_levels": [{"charges": "+2/-2", "above_valence_band_eV": null, "below_conduction_band_eV": null}]}, "ground_state": {"method": "r²SCAN+rVV10", "program": "our DFT code", "energy_above_hull_meV_per_atom": 0, "magnetic_order": "none"}, "notes_on_the_results": {"notes": ["VASP then ran HSE06 on seven of the defect's structures and on the perfect cell, with the atoms held. Those are the states that were stable in r²SCAN or might become so, and the hybrid hasn't tested any other charge. The valence-band top is the perfect cell's highest level, moved by r²SCAN's step from its k-point to the true top, and the gap of 1.5 eV is HSE06's by our DFT code.", "As the Fermi level rises through the gap, the defect's charge seems to go from +2 to −2. (+2/−2) isn't settled: at a charge of 0, a further hole may well be held like the one before it, but this method can't show by how much. The charge of +2 may not be stable at all, since the state at a charge of 0 may lie lower.", "Counting from the valence-band top, the study from r²SCAN+rVV10's energies, in the same gap, has (+2/−2) at 0.19 eV.", "At a charge of −2, its 4 nearest P (at first 2.46 to 2.77 Å away) move about 0.2 Å outwards. At a charge of +2, one P atom nearby moves 2.5 Å, into the empty site, and then has 2 P at 2.24 to 2.29 Å.", "These further numbers aren't settled. By HSE06's own states, at +4, +3, +2, +1, 0, −1 and −2, (0/−1) lies 0.19 eV inside the valence band, and (+2/−2) lies 0.21 eV above the valence-band top. The energy of so spread a hole depends on the cell. At its one k-point, the perfect crystal's highest filled level lies 0.32 eV below the valence-band top, and the hole gains up to 0.10 eV by exchange with itself."], "on_the_method": {"known_error": "This sort of defect wasn't checked systematically, but donors' levels deeper than 0.1 eV were 0.3 eV from measured ones on average, and anion vacancies' 0.5 eV."}}, "run_times": {"this_property": ["Our DFT code, r²SCAN single point, 2 runs (10 atoms): 15 s (160 k-points) and 18 s (48 k-points) on 4 vCPUs (AMD EPYC).", "Our DFT code, r²SCAN single point with band energies, 2 runs (10 atoms, 48 k-points): 11 s (bands at 8 k-points) and 24 s (bands at 66 k-points) on 4 vCPUs (AMD EPYC).", "Our DFT code, HSE06 single point (10 atoms, 80 k-points): 48 s on 16 vCPUs (AMD EPYC).", "Our DFT code, r²SCAN single point with band energies (10 atoms, 80 k-points, bands at 4 k-points): 19 s on 4 vCPUs (Intel Xeon).", "Our DFT code, r²SCAN DFPT Γ-point phonons, permittivity and Born charges with their ground state (10 atoms, 120 k-points, 540-point k-mesh for the density and further k-points of its own for the field's response): 68 s on 16 vCPUs (AMD EPYC).", "pydefect, finite-size charge corrections, 56 runs: 1 to 3 s each on 4 vCPUs, summing to 2.0 min.", "Its runs, timed or not, include those on the perfect crystal, and the semilocal search for the defect's structures."]}}